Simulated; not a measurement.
{"formula": "Zn2Fe(PO4)2", "space_group": "P-1", "property": "refractive index and optical absorption", "method": {"name": "r²SCAN+U by independent particles, moved to HSE06's gap, without excitons, local fields, phonons or spin–orbit coupling", "program": "dft", "known_error": "We have no test on magnets, and in our tests on 54 other crystals with direct gaps over 1.2 eV, it missed the refractive index measured below the gap by 3% on average."}, "notes": ["In a magnet one shift for all transitions is crude, and those within an ion's own shell, which colour many such crystals, are missing.", "The onsets share the error of HSE06's gap. In our tests on 44 magnetic insulators of 3d metals, HSE06 missed the measured gap, mostly an edge of absorption, by 0.7 eV on average, and was usually too wide.", "The remaining notes are on the crystal's structure and ground state.", "The crystal's structure is within 0.1 Å of space group P-3.", "In our tests on oxides, the gap in r²SCAN with a U missed measured ones by 0.5 eV on average, and was about as often too wide as too narrow.", "r²SCAN+U can choose the wrong magnetic order, or give one to a crystal that really has none.", "With a U, an order of the d orbitals can distort a crystal far more than it really does."], "caution": "The crystal's structure or ground state is in some doubt; see the notes after the results.", "structure": {"cell": {"a": 5.003, "b": 5.038, "c": 7.174, "alpha": 89.74, "beta": 89.59, "gamma": 60.46}, "sites": [["Zn", "2i", 0.3335, 0.3309, 0.7214], ["Fe", "1a", 0, 0, 0], ["P", "2i", 0.333, 0.3332, 0.2501], ["O", "2i", 0.0462, 0.3256, 0.1752], ["O", "2i", 0.327, 0.6257, 0.1753], ["O", "2i", 0.3335, 0.33, 0.459], ["O", "2i", 0.3732, 0.9501, 0.8259]], "relaxed_in": "r²SCAN+U (U = 2.5 eV on Fe)", "starting_structure": "a calculated one, made by putting other elements into a structure from the Materials Project or the Crystallography Open Database and relaxing it with the learned potential PET-OMat"}, "values": {"refractive_index_at_long_wavelengths": 1.69, "electronic_permittivity": 2.84, "refractive_index_at_589_nm": 1.7, "birefringence_at_long_wavelengths": 0.008, "birefringence_at_589_nm": 0.008, "abbe_number": 56, "onset_of_direct_absorption_at_1_per_μm_eV": 5.81, "onset_above_band_gap_eV": 2.19, "onset_of_direct_absorption_at_10_per_μm_eV": 6.61, "direct_absorption_at_589_nm_per_μm": 0, "efficiency_of_an_ideal_solar_cell_0.5_μm_thick_by_direct_absorption_percent": 0.0}, "ground_state": {"method": "r²SCAN+U", "program": "dft", "energy_above_hull_meV_per_atom": 5, "magnetic_order": "ferromagnetic", "kind_of_order_is_decided_in_this_method": false}, "notes_on_the_results": {"notes": ["Every transition is moved up by 0.66 eV, which makes the least direct gap 3.78 eV, as in HSE06. The band gap in HSE06 is 3.62 eV, and without a phonon or the flip of a spin nothing is absorbed between the two.", "The transition across r²SCAN+U's least direct gap, at Γ, is forbidden or nearly so: its Kane energy 2|p|²/m is under 0.01 eV. The first transition at that point whose mean Kane energy is 1 eV or more lies 2.40 eV higher.", "Direct absorption that is under 1 per μm, but can still matter in a thick piece, begins at the least direct gap of 3.78 eV.", "Some polarisation reaches 1 per μm at 5.78 eV, and at 5.87 eV all of them do, a spread of 0.09 eV. The first polarisation lies at 36° from c and the last at 61° from b, 85° apart.", "Up to 11 eV, the mean ε₂, smoothed, has a peak of 1.6 at 8.0 eV.", "The remaining notes are on the crystal's structure and ground state.", "The crystal's relaxation began in space group P-3 with 13 atoms in the primitive cell, and didn't keep that symmetry.", "The magnetic order is undecided, since the lowest states are too close to rank with confidence.", "The gap depends on the order: in r²SCAN+U and on the same k-points, another state, with opposed spins and no net moment, has a gap that is 0.10 eV wider."]}, "run_times": {"this_property": ["HSE06 single point with band energies (13 atoms, 48 k-points, bands at 4 k-points, spin-polarised): 52 s on 16 vCPUs (AMD EPYC).", "r²SCAN+U single point with independent-particle optics, 2 runs (13 atoms, 320 k-points, spin-polarised): 67 s (1 k-point for the optics, 25 empty bands) and 5.9 min (41 empty bands) on 16 vCPUs (AMD EPYC).", "Together these used 2.1 vCPU-hours."]}}